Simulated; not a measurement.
{"formula": "CuPdCl4", "space_group": "C2/m", "property": "relaxed structure and formation energy", "method": {"name": "r²SCAN+U+rVV10 (U = 3 eV on Cu)", "program": "dft", "known_error": "On oxides, oxysalts and halides of mono- and divalent Cu in our tests, each left out of the fit of its elements' energies, it missed measured formation enthalpies by 0.02 eV per atom on average. Its competing phases and elements may have used any of our builds. Put on one zero, their energies agreed within 0.13 meV per atom in nine of ten, but about one magnetic run in fifty ended in another state."}, "notes": ["The hull is built from a list of measured and predicted phases of these elements, in the same method. Most of those were relaxed by a learned potential and then loosely by DFT, which in a few left the potential's cell as it was.", "The energies of the metals with a U, and of O₂, F₂ and Cl₂, each have a shift that is fitted to measured formation enthalpies.", "A label such as Cl1 counts that element's sites, in the structure's order.", "Through its 4 Cl, Cu shares edges with 2 Pd. Through its 4 Cl, Pd shares edges with 2 Cu.", "The formation energy is relative to Cu's fitted energy, fcc Pd (ferromagnetic in r²SCAN+rVV10, unlike the real metal; the moments lower that metal by about 10 meV per Pd atom) and Cl₂'s fitted energy.", "Our list of phases has no other structure of this formula, so none was compared.", "Its gap is called direct or indirect in the zone of the magnetic cell, which is twice as large as the crystal's primitive cell and folds its bands.", "In our tests on five chlorides and bromides, the gap in r²SCAN with a U was up to 1.5 eV too narrow.", "r²SCAN+U+rVV10 can choose the wrong magnetic order, or give one to a crystal that really has none.", "Where Cu is beyond divalent, the gap and the moments can be false: r²SCAN with a U gave both to LaCuO₃, whose films are paramagnetic metals (Wang et al., arXiv:2504.07369, 2025)."], "caution": "Some of these results are doubtful; see the notes after them.", "structure": {"cell": {"a": 7.356, "b": 6.588, "c": 6.658, "beta": 116.74}, "sites": [["Cu", "2a", 0, 0, 0], ["Pd", "2c", 0, 0, 0.5], ["Cl", "4i", 0.2372, 0, 0.3635], ["Cl", "4i", 0.239, 0, 0.8725]], "relaxed_in": "r²SCAN+U+rVV10 (U = 3 eV on Cu)", "before_relaxation": {"source": "a calculated one from the Alexandria database", "space_group": "C2/m", "cell": {"a": 7.843, "b": 7.811, "c": 6.738, "beta": 116.94}, "sites": [["Cu", "2a", 0, 0, 0], ["Pd", "2c", 0, 0, 0.5], ["Cl", "4i", 0.2231, 0, 0.3629], ["Cl", "4i", 0.2238, 0, 0.8726]]}}, "values": {"formation_energy_eV_per_atom": -0.642, "energy_above_hull_meV_per_atom": 54, "band_gap_eV": 0.78, "gap_is_direct": false, "least_direct_gap_eV": 0.83, "density_g_per_cm3": 3.59, "volume_Å3_per_atom": 24.02, "magnetic_order": "antiferromagnetic", "kind_of_order_is_decided_in_this_method": true, "net_moment_μB_per_formula_unit": 0.0, "dimensions_of_bonding": 1, "is_polar": false, "nearest_neighbours_Å": {"Cu–Cl": 2.26, "Pd–Cl": 2.3}, "neighbours": {"Cu": "4 Cl (2 at 2.26 and 2 at 2.27 Å) [CuCl₄ square]", "Pd": "4 Cl (2 at 2.30 and 2 at 2.31 Å) [PdCl₄ square, angles 86 to 94°]", "Cl1": "1 Cu at 2.26 Å and 1 Pd at 2.30 Å (Cu–Cl–Pd 94°)", "Cl2": "1 Cu at 2.27 Å and 1 Pd at 2.31 Å (Cu–Cl–Pd 93°)"}, "shortest_distances_of_other_pairs_Å": {"Cu–Pd": 3.33}, "lowest_mixture_of_other_formulas": [{"formula": "CuCl2", "space_group": "C2/m", "share_of_atoms": 0.5, "formation_energy_eV_per_atom": -0.754, "structure_is_from": "the Materials Project"}, {"formula": "PdCl2", "space_group": "P2_1/c", "share_of_atoms": 0.5, "formation_energy_eV_per_atom": -0.637, "structure_is_from": "the Materials Project"}], "energy_above_that_mixture_meV_per_atom": 54}, "notes_on_the_results": {"notes": ["DFT reaches this structure both by itself and after a learned potential has taken the relaxation's first steps. No distortion of lower symmetry was looked for, except any that an order of spins or orbitals brings, so the crystal may be unstable against one.", "The strongest bonds, judged by their lengths, form chains, and the shortest contact between those is Cl–Cl at 3.43 Å.", "The relaxed crystal is itself among the listed phases, one from Alexandria.", "Occupations of the d shells' natural orbitals, out of 1 for each spin, with U = 3 eV on Cu: Cu, majority 1.00 × 3, 0.99 × 2 and minority 1.00 × 3, 0.99, 0.47.", "The electrons with a U may settle in several states, and this is the lowest that a search found in this cell."]}, "run_times": {"relaxation_and_ground_state": ["The learned potential PET-MAD, first guess at the structure, which DFT may not use (6 atoms): 11 s on 4 vCPUs (AMD EPYC).", "r²SCAN+U+rVV10 single point, 16 runs: from 9 s (6 atoms, 100 k-points, light settings) to 18 s (12 atoms, 50 k-points, spin-polarised, light settings) on 4 vCPUs, summing to 3.5 min.", "r²SCAN+U+rVV10 single point, 9 runs (spin-polarised): from 7 s (6 atoms, 288 k-points) to 16 s (24 atoms, 24 k-points, light settings) on 16 vCPUs (Intel Xeon), summing to 89 s.", "r²SCAN+U+rVV10 search for the lowest filling of the orbitals, 3 runs (spin-polarised, light settings): from 16 s (12 atoms, 12 k-points) to 26 s (6 atoms, 18 k-points) on 4 vCPUs, summing to 62 s.", "r²SCAN+U+rVV10 relaxation, 6 runs (spin-polarised): from 7 s (6 atoms, 45 k-points, 6 steps) to 43 s (12 atoms, 150 k-points, 3 steps) on 16 vCPUs (Intel Xeon), summing to 1.8 min.", "r²SCAN+U+rVV10 single point with band energies, 2 runs (12 atoms, 150 k-points, spin-polarised): 33 s (bands at 82 k-points) and 55 s (bands at 271 k-points) on 16 vCPUs (Intel Xeon).", "Together these used 94 vCPU-minutes."]}}